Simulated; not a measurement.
{"formula": "SrAg6Au6", "space_group": "Immm", "property": "Bader charges", "method": {"name": "r²SCAN, with Bader's analysis of the density", "program": "our DFT code", "known_error": "In our tests on over 100 crystals, our DFT code's and VASP's mean charges of an element differed by 0.01 e in the median, and by about 0.3 e at most, in perchlorates, where our DFT code's match a calculation with all the electrons."}, "notes": ["A Bader charge is not an oxidation state: in a salt it's usually smaller, and in an alloy it also counts how the atoms share the space.", "Our own script averages the atoms' charges, and gives any maximum of the density on a bond between two like atoms of a non-metal or metalloid to those atoms.", "Electrons between the atoms, as in an electride, count as an atom's unless the density has a maximum there.", "The values leave out spin–orbit coupling."], "structure": {"cell": {"a": 5.512, "b": 9.554, "c": 9.58}, "sites": [["Sr", "2a", 0, 0, 0], ["Ag", "4g", 0, 0.3549, 0], ["Ag", "4h", 0, 0.2782, 0.5], ["Ag", "4i", 0, 0, 0.3553], ["Au", "4j", 0.5, 0, 0.2163], ["Au", "8k", 0.25, 0.25, 0.25]], "relaxed_in": "r²SCAN", "starting_structure": "a calculated one from the Alexandria database"}, "values": {"mean_charges_e": {"Sr": 1.5, "Ag": 0.09, "Au": -0.34}, "mean_basin_volumes_Å3": {"Sr": 19.0, "Ag": 18.4, "Au": 20.5}}, "ground_state": {"method": "r²SCAN", "program": "our DFT code", "energy_above_hull_meV_per_atom": 31, "magnetic_order": "none"}, "run_times": {"this_property": ["Our DFT code, r²SCAN single point with Bader charges (13 atoms, 360 k-points): 13 s on 16 vCPUs (AMD EPYC)."]}}